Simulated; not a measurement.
{"fragment": "BBB", "formula": "B3", "face": "Rh(211)", "about": "Part of a survey of atoms and small clusters of C, B, Si and P, some with N or O, which a precursor or co-reactant might leave in the thermal atomic layer deposition of Rh on itself. The slab was cut from the crystal at rev-vdW-DF2's lattice (a = 3.811 Å), and is 8.4 Å thick, with its lowest 50% of atoms held. It has (111) terraces three atoms wide, between (100) steps. In rev-vdW-DF2's tests of this slab with Cl, CO and an adatom, a finer k-mesh than the energies' moved an energy of adsorption by up to 0.02 eV (1.3%), a wider cell (where the site was the same) by 0.006 eV (0.4%), and more held layers by 0.03 eV (1.7%), where the percentages are of those energies' mean size. The clean slab has no moment in rev-vdW-DF2, but r²SCAN+rVV10 has a magnetic state that is 2 meV an atom lower, which isn't used.", "method": "Plane-wave PAW DFT. rev-vdW-DF2 made the structures and vibrations, from starts that learned potentials proposed, and r²SCAN+rVV10, optB88-vdW and RPBE are single points on those structures. optB88-vdW is close kin to rev-vdW-DF2, so their agreement shows little, and RPBE has no dispersion, so it binds large fragments too weakly. A star marks what is adsorbed. Each fragment is alone in its cell on a clean face, where a film that grows is crowded and rough. Energies are electronic, with no zero-point energy unless they say so. The slab is Rh72, with its lowest 36 atoms held, in a cell of 1.07 nm² by 22.5 Å, with a dipole correction. Its k-mesh is 2×2 shifted for structures and 3×3 for energies, which are extrapolated from a Gaussian smearing of 0.2 eV. Each energy had a search for lower electronic states. rev-vdW-DF2's also tested for a magnet, and the other methods have spin only where it found one. Free molecules and solids were relaxed in rev-vdW-DF2 too, in cells and meshes of their own, and each method has one cutoff for them and the slab. Atoms count as bonded within 1.22 times the sum of their covalent radii plus 0.1 Å, and hollows of different stacking aren't told apart. Wavenumbers are with the slab held still, so by the reduced mass the stretch of a bond to one of its atoms is too low, by up to about half where that atom is much the lighter.", "search": "The learned potential PET-MAD relaxed 112 starts, which were made by docking it at random sites. It then tried 64 changes to the lowest. Another learned potential relaxed 144 more starts. DFT relaxed 5 of the proposed structures.", "known_errors": ["Against 9 binding energies of H, O and small molecules on Ru, Rh and Ir, derived from measurements, the mean absolute error was 0.33 eV (29% of the mean size) in rev-vdW-DF2, 0.49 (43%) in r²SCAN+rVV10, 0.33 (29%) in optB88-vdW and 0.29 (25%) in RPBE. In rev-vdW-DF2, all of them were too strong. RPBE's error is mostly that of NH₃ and two alkanes, which it binds too weakly or not at all. In rev-vdW-DF2, 7 differences between them of over 0.2 eV (0.61 on average) were 25% off, and 100% had the right sign. So rev-vdW-DF2 missed our pass mark (0.2 eV and 25%, with differences under 50% off and 85% right in sign). Trends between faces are barely tested. No measured case had a halogen, a precursor or a large ligand, or was on Mo or a compound.", "No measured case had B, Si, P, a bare cluster or a C–C scission, and the error in an energy of formation grows with each atom.", "A random 75 early fragments were searched again, about three times as hard and from another seed. In rev-vdW-DF2 that found a state over 0.1 eV lower (3% of a mean formation energy) in 6 of them, by at most 0.8 eV. The larger ones among them had had about 50 to 65 starts on PET-MAD, where later ones have 112."], "first_starts_that_became_something_else_on_PET-MAD": {"B2* + B*": 13, "cyclo[BBB]*": 4, "3 B*": 1}, "formation_energy_eV": {"reaction": "3 BH3(g) → BBB* + 4.5 H2(g)", "rev-vdW-DF2": -4.95, "r²SCAN+rVV10": -5.25, "optB88-vdW": -4.4, "RPBE": -4.41, "range": "0.85 eV, 18% of their mean size (0.85 eV without RPBE)", "signs": "agree"}, "formation_energy_per_atom_eV": {"rev-vdW-DF2": -1.65, "r²SCAN+rVV10": -1.75, "optB88-vdW": -1.47, "RPBE": -1.47}, "in_rev-vdW-DF2": {"bonded": "B to 6 Rh (×2); B to 4 Rh", "bonds_to_the_slab_Å": {"B1–Rh(s)": [2.01, 2.06, 2.16, 2.23, 2.46, 2.46], "B2–Rh(s)": [2.01, 2.01, 2.17, 2.31], "B3–Rh(s)": [2.01, 2.06, 2.16, 2.24, 2.45, 2.46]}, "own_bonds_Å": {"B1–B2": 1.79, "B2–B3": 1.79}, "bader_charge_e": 0.68, "bader_charges_e": {"B1": 0.25, "B2": 0.19, "B3": 0.25}, "work_function_eV": {"clean": 5.15, "with_it": 4.92}, "d_band_centre_of_the_bonded_atoms_when_clean_eV": -1.88, "largest_move_of_a_slab_atom_Å": 1.37, "wavenumbers_cm-1": "196 234 260 382 415 560 591 709 851", "poses_and_their_eV_above_it_on_the_structures_mesh": [["B to 6 Rh (×2); B to 4 Rh", 0.0], ["B to 5 Rh (×2); B to 4 Rh", 0.07]], "structure_Å": "B1 0.00 0.00 -0.41; B2 1.58 -0.64 0.16; B3 2.52 -2.05 -0.41; Rh(s) -0.45 1.10 -2.21; Rh(s) 1.64 -0.56 -2.15; Rh(s) -1.93 -0.62 -0.72; Rh(s) 0.30 -2.21 -0.60; Rh(s) -1.47 1.91 0.05; Rh(s) 1.11 1.23 0.73; Rh(s) 3.50 -0.72 0.73; Rh(s) 3.69 -2.27 -2.21; Rh(s) 2.30 -4.07 -0.72; Rh(s) 4.69 -3.11 0.05"}, "doubts": ["Some of these results are doubtful; see the notes after them."], "notes_on_the_results": {"doubts": ["It moves an atom of the slab by 1.37 Å, so it doesn't simply lie on the face as that was cut.", "In DFT 3 of its 5 starts didn't stay whole, and the lowest of those became B2* + B*, so this minimum may be a high and short-lived one, whose energy is no guide to how strongly the face binds it."]}, "run_times": ["a search for a fragment's poses with the learned potential PET-MAD (75 atoms): 401 s on 16 vCPUs (AMD EPYC).", "relaxations with a learned potential, and not DFT (75 atoms): 6 s on one shared H100.", "rev-vdW-DF2 relaxation of a slab, 6 runs (72 to 75 atoms): 34 to 581 s each on 16 vCPUs (AMD EPYC, Intel Xeon).", "rev-vdW-DF2 single point on a slab, with a search for lower electronic states, 4 runs (72 to 75 atoms): 15 to 397 s each on 16 vCPUs (AMD EPYC, Intel Xeon).", "r²SCAN+rVV10 single point on a slab, with a search for lower electronic states, 2 runs (72 to 75 atoms): 139 to 474 s each on 16 vCPUs (AMD EPYC, Intel Xeon).", "optB88-vdW single point on a slab, with a search for lower electronic states, 2 runs (72 to 75 atoms): 33 to 39 s each on 16 vCPUs (AMD EPYC).", "RPBE single point on a slab, with a search for lower electronic states, 2 runs (72 to 75 atoms): 38 to 57 s each on 16 vCPUs (AMD EPYC, Intel Xeon).", "rev-vdW-DF2 force constants of an adsorbate by finite differences in the DFT code (75 atoms): 546 s on 16 vCPUs (Intel Xeon)."]}